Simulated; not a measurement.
{"formula": "Cs2HgSn3S8", "space_group": "P2_12_12_1", "property": "relaxed structure and ground state", "method": {"name": "AM05", "program": "VASP 6.6.1", "in_general": "The crystal is relaxed with density functional theory in VASP, a plane-wave PAW code, using AM05, a GGA functional, with spin. DFT starts from a learned potential's guess (PET-MAD or PET-OMat) where that lies near the starting structure, and from the starting structure too where the guess goes far. A few collinear magnetic orders are tried wherever a moment survives, and the relaxation keeps the starting symmetry unless such an order lowers it. All this is at 0 K, for perfectly ordered crystals, without zero-point energy, spin–orbit coupling, a Hubbard U or long-range dispersion forces. VASP gives the energies, forces and stresses, and our own optimiser moves the atoms and the cell, with the stress corrected for the finite cutoff."}, "values": {"volume_Å3_per_atom": 34.18, "density_g_per_cm3": 3.74, "band_gap_eV": 1.92, "least_direct_gap_eV": 1.92, "magnetic_order": "none"}, "structure": {"cell": {"a": 7.81, "b": 13.552, "c": 18.086}, "sites": [["Cs", "4a", 0.2245, 0.2137, 0.1603], ["Cs", "4a", 0.2447, 0.1436, 0.5586], ["Hg", "4a", 0.0289, 1.004, 0.3512], ["Sn", "4a", 0.0201, 0.477, 0.651], ["Sn", "4a", 0.2286, 0.4436, 0.9838], ["Sn", "4a", 0.2288, 0.4571, 0.3184], ["S", "4a", -0.0079, 0.089, 0.7425], ["S", "4a", 0.0113, 0.5969, 0.5492], ["S", "4a", 0.0249, 0.8963, 0.234], ["S", "4a", 0.0302, 0.8903, 0.4638], ["S", "4a", 0.2249, 0.8742, 0.8539], ["S", "4a", 0.2294, 0.62, 0.1544], ["S", "4a", 0.2377, 0.6152, 0.9424], ["S", "4a", 0.2356, 0.6274, 0.3607]], "relaxed_in": "AM05", "starting_structure": "a measured one from the Crystallography Open Database", "before_relaxation": {"space_group": "P2_12_12_1", "cell": {"a": 7.667, "b": 12.341, "c": 17.901}, "sites": [["Cs", "4a", 0.2379, 0.1837, 0.1593], ["Cs", "4a", 0.2458, 0.1368, 0.5541], ["Hg", "4a", 0.0301, 0.9951, 0.3503], ["Sn", "4a", 0.0148, 0.4811, 0.6516], ["Sn", "4a", 0.231, 0.4269, 0.9842], ["Sn", "4a", 0.2344, 0.4534, 0.3196], ["S", "4a", 0.0041, 0.0988, 0.7388], ["S", "4a", 0.0041, 0.6121, 0.5509], ["S", "4a", 0.0246, 0.8854, 0.2294], ["S", "4a", 0.0326, 0.871, 0.4628], ["S", "4a", 0.2288, 0.8666, 0.854], ["S", "4a", 0.231, 0.6222, 0.1593], ["S", "4a", 0.2383, 0.6161, 0.9473], ["S", "4a", 0.2402, 0.6425, 0.3586]]}}, "measured": ["Measured at an unlisted temperature: a = 7.667 Å, b = 12.341 Å and c = 17.901 Å (Morris et al., Chemistry of Materials, 2013; COD 4001814). The relaxed volume is 13.0% larger. In the measured cell, the relaxed fractional coordinates put the farthest atom 0.39 Å from its measured place. One Cs atom's nearest Cs in the measured crystal lies at 4.38 Å, and in the relaxed one those two lie 5.19 Å apart. Either the calculation or the measurement may be at fault, since published coordinates are often much less sure than the cell."], "notes_on_the_results": {"notes": ["Relaxed Cs₂HgSn₃S₈: space group P2_12_12_1, 56 atoms in the primitive cell, 34.18 Å³ per atom, 3.74 g/cm³", "Neighbours: Cs1 has 9 S at 3.68 to 4.50 Å, 2 Sn at 4.37 and 4.46 Å and 1 Hg at 4.41 Å [2 more S at 4.76 to 4.89 Å]. Cs2 has 9 S at 3.65 to 4.33 Å [1 more S at 5.07 Å]. Hg has 4 S at 2.53 to 2.57 Å [HgS₄ tetrahedron, angles 101 to 114°]. Sn1, Sn2 and Sn3 have 4 S at 2.35 to 2.46 Å [SnS₄, with angles of 95 to 119°]. S1 has 2 Sn at 2.41 and 2.46 Å (99° apart) and 2 Cs at 3.82 and 3.94 Å. S2 and S8 have 2 Sn at 2.41 to 2.46 Å (85 to 101° apart) and 2 Cs (1 at 3.80 to 3.86 and 1 at 4.33 to 4.39 Å). S3 and S5 have 1 Sn at 2.35 to 2.37 Å, 1 Hg at 2.53 to 2.57 Å (Sn–S–Hg 98 to 103°) and 2 Cs at 3.68 to 3.72 Å. S4 has 1 Sn at 2.35 Å, 1 Hg at 2.55 Å (Sn–S–Hg 98°) and 3 Cs (1 at 3.84, 1 at 4.19 and 1 at 4.28 Å). S6 has 1 Sn at 2.36 Å, 1 Hg at 2.56 Å (Sn–S–Hg 108°) and 1 Cs at 3.65 Å. S7 has 2 Sn at 2.44 and 2.46 Å (84° apart) and 3 Cs (1 at 3.79, 1 at 3.89 and 1 at 4.06 Å). The shortest Sn–Sn distance is 3.30 Å and Hg–Sn 3.69 Å.", "DFT ends in this structure from a learned potential's guess, which lay near the starting structure.", "Elemental S couldn't be calculated in AM05, so there is no formation energy.", "Magnetism: no moments survive from a start with parallel spins.", "Band gap (AM05): 1.92 eV, direct, at Γ. The valence bands are as high at the zone-boundary point k = (0.5, 0.5, 0), to within 0.01 eV. Here k is in the reciprocal axes of the conventional cell."]}, "run_times": {"this_calculation": ["The learned potential PET-MAD, first guess at the structure, which DFT may not use (56 atoms): 11 s on 4 vCPUs (Intel Xeon).", "VASP, AM05 single point, 2 runs (56 atoms): 18 min (12 k-points) and 4.5 h (4 k-points, spin-polarised, light settings) on 32 vCPUs (AMD EPYC).", "The learned potential PET-OMat, finite-difference Hessian to precondition DFT's relaxation, 2 runs (56 atoms): 17 to 23 s each on 4 vCPUs.", "VASP, AM05 relaxation, 2 runs (56 atoms, 4 k-points): 26 min (3 steps) and 73 min (9 steps) on 32 vCPUs (AMD EPYC).", "VASP, AM05 single point with band energies (56 atoms, 6 k-points, bands at 50 k-points): 90 min on 32 vCPUs (AMD EPYC).", "Together these used 255 vCPU-hours."]}}